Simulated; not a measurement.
{"formula": "C14H14O2Se", "space_group": "P-1", "property": "effective masses", "method": {"name": "r²SCAN+rVV10 without spin–orbit coupling or phonons, as the bare bands' conductivity masses, averaged over each edge's carriers at 300 K", "program": "The DFT code and BoltzTraP2 26.3.1"}, "notes": ["A carrier's mass is the harmonic mean over directions.", "The distance to the next band is the least at one k-point, among the states within 0.1 eV of the edge.", "A density-of-states mass gives the effective density of states at 300 K, and can lie under the conductivity mass where a band isn't parabolic.", "Coordinates of k are in the reciprocal axes of the conventional cell.", "The remaining notes are on the crystal's structure and ground state.", "In a crystal of molecules, the gap in r²SCAN+rVV10 was typically 35 to 45% narrower than by G₀W₀ in our tests."], "caution": "Some of these results are doubtful; see the notes after them.", "values": {"electron_mass_mₑ": 2.7, "electron_masses_by_direction_mₑ": {"at 8° from b": 1.1, "at 19° from [101]": 8.1, "at 28° from [10−1]": 14}, "electron_density_of_states_mass_mₑ": 3.4, "effective_density_of_conduction_states_at_300_K_per_cm3": 1.6e+20, "conduction_bottom_at": "zone-boundary point k = (0, 0.5, 0)", "distance_to_the_next_conduction_band_eV": 0.11, "hole_mass_mₑ": 24, "hole_masses_by_direction_mₑ": {"at 11° from the normal to the ab plane": 14, "at 5° from the normal to the ac plane": 32, "at 11° from a": 43}, "hole_density_of_states_mass_mₑ": 12, "effective_density_of_valence_states_at_300_K_per_cm3": 1e+21, "valence_top_at": "near k = (0.35, −0.13, 0.08)", "distance_to_the_next_valence_band_eV": 0.12}, "structure": {"cell": {"a": 5.13, "b": 9.996, "c": 12.238, "alpha": 94.54, "beta": 93.14, "gamma": 100.96}, "sites": [["C", "2i", 0.0255, 0.2971, 0.4158], ["C", "2i", 0.0328, 0.4953, 0.7353], ["C", "2i", 0.0481, 0.9968, 0.1959], ["C", "2i", 0.0638, 0.1416, 0.8179], ["C", "2i", 0.0546, 0.7638, 0.2356], ["C", "2i", 0.0675, 0.3794, 0.7799], ["C", "2i", 0.1542, 0.6869, 0.8926], ["C", "2i", 0.1868, 0.2409, 0.4998], ["C", "2i", 0.2455, 0.5892, 0.8102], ["C", "2i", 0.2788, 0.0436, 0.264], ["C", "2i", 0.2919, 0.4547, 0.8607], ["C", "2i", 0.2891, 0.8123, 0.3032], ["C", "2i", 0.3704, 0.788, 0.9583], ["C", "2i", 0.399, 0.9509, 0.3178], ["H", "2i", 0.0423, 0.9312, 0.8472], ["H", "2i", 0.0846, 0.1389, 0.515], ["H", "2i", 0.2085, 0.3086, 0.5759], ["H", "2i", 0.2441, 0.1778, 0.8705], ["H", "2i", 0.2507, 0.45, 0.9473], ["H", "2i", 0.2973, 0.8281, 0.0336], ["H", "2i", 0.367, 0.1517, 0.2746], ["H", "2i", 0.3855, 0.2386, 0.4727], ["H", "2i", 0.3861, 0.7405, 0.3437], ["H", "2i", 0.42, 0.6398, 0.772], ["H", "2i", 0.4369, 0.8726, 0.9083], ["H", "2i", 0.4192, 0.0122, 0.6304], ["H", "2i", 0.49, 0.433, 0.8486], ["H", "2i", 0.4549, 0.2569, 0.026], ["O", "2i", 0.0813, 0.3177, 0.0947], ["O", "2i", 0.1968, 0.753, 0.6205], ["Se", "2i", 0.2209, 0.4707, 0.3707]], "relaxed_in": "r²SCAN+rVV10", "starting_structure": "a measured one from the Crystallography Open Database"}, "ground_state": {"method": "r²SCAN+rVV10", "program": "dft", "energy_above_hull_meV_per_atom": 218, "magnetic_order": "none"}, "notes_on_the_results": {"notes": ["HSE06 puts the valence top at zone-boundary point k = (0.5, 0, 0), so the holes' masses may differ from these.", "The remaining notes are on the crystal's structure and ground state.", "Its volume ends 6% smaller than in the measured structure from which it began. The calculation leaves out thermal and zero-point expansion."], "on_the_method": {"known_error": "We have no test on crystals of molecules or on bands as narrow as its holes', whose masses depend strongly on the functional, and whose real carriers often hop as small polarons."}}, "run_times": {"this_property": ["r²SCAN+rVV10 single point with band energies, 6 runs (62 atoms, 16 k-points): from 7 s (bands at 1 k-point) to 1.7 min (bands at 320 k-points) on 16 vCPUs, summing to 4.8 min.", "BoltzTraP2, band interpolation and Boltzmann transport (62 atoms, 4 bands, 570 irreducible k-points): 4 s on 4 vCPUs (Intel Xeon).", "Together these used 77 vCPU-minutes."]}}